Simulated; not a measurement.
{"series": "Core levels of the products of the adsorption of O3 on metals with adsorbed O", "what_changes": "the metal, with its usual cover of O", "about": "These values are gathered from the members' own records, and the series may have further members that aren't given here. A pair of members is compared in the methods that have both. The methods disagree on it if two put it in opposite orders, each by more than any stated margin, and it's otherwise too close to tell if one is within that margin. Signs are counted likewise. A percentage is null where the mean size is within the margin. Agreement between methods doesn't show that they're right.", "quantities": [{"quantity": "O 1s binding energy from the Fermi level, in eV", "methods_and_checks": ["Plane-wave PAW DFT in VASP 6.6.1, as the difference of total energies with and without a core hole, corrected on a surface for the hole's periodic images. Each functional takes the same structure, which r²SCAN+rVV10 in our DFT code relaxed, mostly from a learned potential's proposal. Each element's binding energies are tied to one measured line, so the functionals' agreement on their size shows little, and it's their changes between members that test them. The runs have a frozen core, and on our test molecules r²SCAN's 2p shifts of Al, Si, P and S were on average 6 to 7% larger than all-electron PySCF's, by up to 0.6 eV, and some metals' were off by as large a share or more. A small shift whose initial- and final-state parts nearly cancel can be off by a larger one. A member with unlike atoms of an element gives the sort that its note names. Unless the quantity names an element, that atom can be of another element from one member to the next, as the one that binds comes first. Outside metals each face has its own zero, its vacuum level, so a change of binding energy between faces includes that of their potentials, and spectra wouldn't show it as it stands. Members can differ in their site and coverage, and their own records have the known errors."], "members": [{"member": "Ru(0001), with a quarter layer of O in hcp hollows (2×2)", "note": "1s of O, bonded to 3 Ru of the surface", "r²SCAN": 530.0, "RPBE": 530.13, "PBEsol": 530.36}, {"member": "Ir(111), with a quarter layer of O in fcc hollows (2×2)", "note": "1s of O, bonded to 3 Ir of the surface", "r²SCAN": 530.07, "RPBE": 530.23, "PBEsol": 530.44}], "agreement": {"margin": 0.1, "all methods": {"on_each_member's_sign": {"agree": 2, "disagree": 0}, "on_each_pair's_order": {"agree": 0, "disagree": 0, "too_close_to_tell": 1}}, "RPBE against r²SCAN": {"on_each_member's_sign": {"agree": 2, "disagree": 0}, "on_each_pair's_order": {"agree": 0, "disagree": 0, "too_close_to_tell": 1}, "mean_difference": 0.145, "mean_absolute_difference_as_percent_of_the_mean_size": 0.0, "mean_absolute_difference_in_changes_between_members_as_percent_of_their_mean_size": null}, "PBEsol against r²SCAN": {"on_each_member's_sign": {"agree": 2, "disagree": 0}, "on_each_pair's_order": {"agree": 0, "disagree": 0, "too_close_to_tell": 1}, "mean_difference": 0.365, "mean_absolute_difference_as_percent_of_the_mean_size": 0.1, "mean_absolute_difference_in_changes_between_members_as_percent_of_their_mean_size": null}}}, {"quantity": "shift from free O3's O bonded to O, in eV", "methods_and_checks": ["Plane-wave PAW DFT in VASP 6.6.1, as the difference of total energies with and without a core hole, corrected on a surface for the hole's periodic images. Each functional takes the same structure, which r²SCAN+rVV10 in our DFT code relaxed, mostly from a learned potential's proposal. Each element's binding energies are tied to one measured line, so the functionals' agreement on their size shows little, and it's their changes between members that test them. The runs have a frozen core, and on our test molecules r²SCAN's 2p shifts of Al, Si, P and S were on average 6 to 7% larger than all-electron PySCF's, by up to 0.6 eV, and some metals' were off by as large a share or more. A small shift whose initial- and final-state parts nearly cancel can be off by a larger one. A member with unlike atoms of an element gives the sort that its note names. Unless the quantity names an element, that atom can be of another element from one member to the next, as the one that binds comes first. Outside metals each face has its own zero, its vacuum level, so a change of binding energy between faces includes that of their potentials, and spectra wouldn't show it as it stands. Members can differ in their site and coverage, and their own records have the known errors."], "members": [{"member": "Ru(0001), with a quarter layer of O in hcp hollows (2×2)", "note": "1s of O, bonded to 3 Ru of the surface; counted from free O3's O bonded to O", "r²SCAN": -6.54, "RPBE": -6.42, "PBEsol": -6.11}, {"member": "Ir(111), with a quarter layer of O in fcc hollows (2×2)", "note": "1s of O, bonded to 3 Ir of the surface; counted from free O3's O bonded to O", "r²SCAN": -5.97, "RPBE": -5.88, "PBEsol": -5.6}], "agreement": {"margin": 0.1, "all methods": {"on_each_member's_sign": {"agree": 2, "disagree": 0}, "on_each_pair's_order": {"agree": 1, "disagree": 0}}, "RPBE against r²SCAN": {"on_each_member's_sign": {"agree": 2, "disagree": 0}, "on_each_pair's_order": {"agree": 1, "disagree": 0}, "mean_difference": 0.105, "mean_absolute_difference_as_percent_of_the_mean_size": 1.7, "mean_absolute_difference_in_changes_between_members_as_percent_of_their_mean_size": 5.3}, "PBEsol against r²SCAN": {"on_each_member's_sign": {"agree": 2, "disagree": 0}, "on_each_pair's_order": {"agree": 1, "disagree": 0}, "mean_difference": 0.4, "mean_absolute_difference_as_percent_of_the_mean_size": 6.4, "mean_absolute_difference_in_changes_between_members_as_percent_of_their_mean_size": 10.5}}}, {"quantity": "shift from the substrate's own line, of a surface atom that the species has changed, in eV", "methods_and_checks": ["Plane-wave PAW DFT in VASP 6.6.1, as the difference of total energies with and without a core hole, corrected on a surface for the hole's periodic images. Each functional takes the same structure, which r²SCAN+rVV10 in our DFT code relaxed, mostly from a learned potential's proposal. Each element's binding energies are tied to one measured line, so the functionals' agreement on their size shows little, and it's their changes between members that test them. The runs have a frozen core, and on our test molecules r²SCAN's 2p shifts of Al, Si, P and S were on average 6 to 7% larger than all-electron PySCF's, by up to 0.6 eV, and some metals' were off by as large a share or more. A small shift whose initial- and final-state parts nearly cancel can be off by a larger one. A member with unlike atoms of an element gives the sort that its note names. Unless the quantity names an element, that atom can be of another element from one member to the next, as the one that binds comes first. Outside metals each face has its own zero, its vacuum level, so a change of binding energy between faces includes that of their potentials, and spectra wouldn't show it as it stands. Members can differ in their site and coverage, and their own records have the known errors."], "members": [{"member": "Ru(0001), with a quarter layer of O in hcp hollows (2×2)", "note": "3d5/2 of surface Ru bonded to 9 Ru, and to O of the species", "r²SCAN": -0.14, "RPBE": -0.13, "PBEsol": -0.12}, {"member": "Ir(111), with a quarter layer of O in fcc hollows (2×2)", "note": "4f7/2 of surface Ir bonded to 9 Ir, and to O of the species", "r²SCAN": -0.33, "RPBE": -0.32, "PBEsol": -0.31}], "agreement": {"margin": 0.1, "all methods": {"on_each_member's_sign": {"agree": 2, "disagree": 0}, "on_each_pair's_order": {"agree": 1, "disagree": 0}}, "RPBE against r²SCAN": {"on_each_member's_sign": {"agree": 2, "disagree": 0}, "on_each_pair's_order": {"agree": 1, "disagree": 0}, "mean_difference": 0.01, "mean_absolute_difference_as_percent_of_the_mean_size": 4.3, "mean_absolute_difference_in_changes_between_members_as_percent_of_their_mean_size": 0.0}, "PBEsol against r²SCAN": {"on_each_member's_sign": {"agree": 2, "disagree": 0}, "on_each_pair's_order": {"agree": 1, "disagree": 0}, "mean_difference": 0.02, "mean_absolute_difference_as_percent_of_the_mean_size": 8.5, "mean_absolute_difference_in_changes_between_members_as_percent_of_their_mean_size": 0.0}}}]}